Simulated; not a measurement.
{"formula": "La4C5Cl2", "space_group": "C2/m", "property": "band gap", "method": {"name": "HSE06, without phonons or spin–orbit coupling", "program": "dft", "known_error": "In our tests HSE06 closed several narrow gaps, of up to 0.3 eV, and an optical one of 0.75 eV. A zero can also be false where the real crystal has a lower symmetry."}, "notes": ["The calculation keeps the crystal's symmetry, so it could miss a gap that needs orbitals or charges to order, or atoms to pair."], "values": {"band_gap_eV": 0.0}, "structure": {"cell": {"a": 22.641, "b": 3.959, "c": 10.251, "beta": 95.46}, "sites": [["La", "4i", 0.0463, 0, 0.1482], ["La", "4i", 0.1754, 0, 0.5248], ["La", "4i", 0.2752, 0, 0.8333], ["La", "4i", 0.3824, 0, 0.1459], ["C", "4i", 0.1446, 0, 0.0457], ["C", "4i", 0.1899, 0, 0.976], ["C", "4i", 0.2514, 0, 0.3691], ["C", "4i", 0.2964, 0, 0.2958], ["C", "4i", 0.476, 0, 0.0335], ["Cl", "4i", 0.0574, 0, 0.6656], ["Cl", "4i", 0.3957, 0, 0.6531]], "relaxed_in": "r²SCAN", "starting_structure": "a calculated one from the Materials Project"}, "ground_state": {"method": "r²SCAN", "program": "dft", "energy_above_hull_meV_per_atom": 13, "band_gap_eV": 0.0, "magnetic_order": "none"}, "run_times": {"this_property": ["HSE06 single point with band energies (22 atoms, 60 k-points, bands at 12 k-points): 15 min on 32 vCPUs (AMD EPYC)."]}}